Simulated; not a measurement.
{"formula": "CdP2", "space_group": "I4_122", "property": "electronic permittivity and Born charges", "method": {"name": "HSE06 perturbation theory, with the ions held, on the structure from r²SCAN", "program": "dft", "known_error": "In our tests of HSE06 on 19 crystals without moments, the electronic permittivity was typically 2% from the measured one, and at worst 35% too low."}, "notes": ["The indices and the reflectance, at normal incidence, hold well below the gap and above the vibrations, and the polarisability is by Clausius and Mossotti's relation. A single permittivity is a mean over directions, and the single index and the reflectance follow from the mean electronic permittivity. The principal indices are listed lowest first, and the birefringence is their spread.", "Tensors have x along a and y in the plane of a and b, and a Born tensor is that of the atom at its site's listed position, with a row for each direction of the field.", "The structure's stability wasn't tested in HSE06."], "caution": "Some of these results are doubtful; see the notes after them.", "values": {"electronic_permittivity": 9.25, "refractive_index": 3.04, "principal_refractive_indices": [2.934, 2.934, 3.244], "birefringence": 0.309, "reflectance_below_the_gap": 0.255, "electronic_polarisability_Å3_per_formula_unit": 11.8, "electronic_permittivity_tensor": [[8.61, 0, 0], [0, 8.61, 0], [0, 0, 10.5]], "born_charges_e": [{"site": "Cd", "mean": 2.17, "tensor": [[1.97, 1.16, 0], [1.16, 1.97, 0], [0, 0, 2.57]]}, {"site": "P", "mean": -1.08, "tensor": [[-0.74, 0, 0], [0, -1.23, -0.65], [0, -0.67, -1.28]]}]}, "measured": ["Measured on CdP2 (tetragonal): electronic permittivity 8.1 (single crystal, in the basal plane, 300 K, infrared reflectivity oscillator fit).", "Measured on CdP2 (tetragonal): electronic permittivity 7.7 (single crystal, along c, 300 K, infrared reflectivity oscillator fit).", "Measured on CdP2 (P43212): refractive index 3.422 (single crystal, at 632.8 nm, in the basal plane, 293 K)."], "structure": {"cell": {"a": 7.75, "c": 4.481}, "sites": [["Cd", "4a", 0, 0, 0], ["P", "8f", 0.4234, 0.25, 0.125]], "relaxed_in": "r²SCAN", "starting_structure": "a calculated one from the Alexandria database"}, "ground_state": {"method": "r²SCAN", "program": "dft", "energy_above_hull_meV_per_atom": 20, "magnetic_order": "none"}, "notes_on_the_results": {"notes": ["Where the gap without exact exchange is narrow or closed, as it is here, HSE06's electronic permittivity can be far off.", "The remaining notes are on the crystal's structure and ground state.", "The crystal lies 20 meV per atom above another structure of this formula, one from the Materials Project in space group P4_12_12.", "At its size, the gap in r²SCAN is typically 20 to 40% too narrow, by our tests, and can be under half the real one."]}, "run_times": {"this_property": ["HSE06 single point (6 atoms, 32 k-points): 9 s on 16 vCPUs (AMD EPYC).", "HSE06 DFPT permittivity and Born charges with their ground state (6 atoms, 32 k-points, 600-point k-mesh for the field's response in a reduced basis, 1,152-point k-mesh for the sum of the electric susceptibility, 3×3×3 k-mesh for the exact exchange in that response): 7.2 min on 32 vCPUs (AMD EPYC).", "Together these used 3.9 vCPU-hours."]}}